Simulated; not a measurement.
{"formula": "K2B4O7", "space_group": "P-1", "property": "relaxed structure and ground state", "method": {"name": "r²SCAN+D3", "program": "dft", "in_general": "The crystal is relaxed with density functional theory in a plane-wave PAW code, using r²SCAN+D3, with spin. That is r²SCAN, a meta-GGA functional, with the D3(BJ) correction for dispersion forces. DFT starts from a learned potential's guess (PET-MAD or PET-OMat) where that lies near the starting structure, and from the starting structure too where the guess goes far. A few collinear magnetic orders are tried wherever a moment survives, and the relaxation keeps the starting symmetry unless such an order lowers it. All this is at 0 K, for perfectly ordered crystals, without zero-point energy, spin–orbit coupling or a Hubbard U. D3 adds an attraction between pairs of atoms, whose strength goes by their elements and their numbers of neighbours. It is used with Becke–Johnson damping and without its three-body term. D4 has one, but its pair terms differ too, since they depend on charges and have other fitted numbers. In the binding between layers, chains or molecules, that difference outweighed the triples in about half of 38 crystals that we compared. For some elements the pairs' strength can change abruptly with the number of neighbours, which put steps of up to 75 meV per atom in the energies of their measured crystals as we scaled the cells. Such steps turned up with Cr, Mn, Fe, Co, Ni, Ge, Mo, Tc, Ru, Pd, In, Sn, W, Re, Tl and Pb, though seldom with some of them."}, "structure": {"cell": {"a": 6.474, "b": 9.51, "c": 10.355, "alpha": 89.48, "beta": 77.23, "gamma": 78.73}, "sites": [["K", "2i", 0.121, 0.128, 0.0432], ["K", "2i", 0.1634, 0.5222, 0.1265], ["K", "2i", 0.2427, 1.0059, 0.4046], ["K", "2i", 0.2914, 0.6282, 0.504], ["B", "2i", 0.0465, 0.1531, 0.7319], ["B", "2i", 0.1634, 0.3031, 0.5474], ["B", "2i", 0.3127, 0.911, 0.7283], ["B", "2i", 0.3118, 0.313, 0.7494], ["B", "2i", 0.3706, 0.8108, 0.1574], ["B", "2i", 0.3772, 0.556, 0.8139], ["B", "2i", 0.3792, 0.3, 0.3154], ["B", "2i", 0.4485, 0.7801, 0.9056], ["O", "2i", 0.0078, 0.2302, 0.6104], ["O", "2i", 0.1546, 0.8716, 0.1811], ["O", "2i", 0.152, 0.2312, 0.8057], ["O", "2i", 0.1749, 0.0101, 0.6757], ["O", "2i", 0.1748, 0.3245, 0.4146], ["O", "2i", 0.2682, 0.446, 0.8337], ["O", "2i", 0.3057, 0.9054, 0.861], ["O", "2i", 0.2966, 0.3539, 0.6117], ["O", "2i", 0.3312, 0.6575, 0.9148], ["O", "2i", 0.346, 0.2547, 0.1909], ["O", "2i", 0.4602, 0.8142, 0.6382], ["O", "2i", 0.462, 0.7646, 0.2616], ["O", "2i", 0.4697, 0.4344, 0.2998], ["O", "2i", 0.4942, 0.8058, 0.0323]], "relaxed_in": "r²SCAN+D3", "starting_structure": "a measured one from the Crystallography Open Database", "before_relaxation": {"space_group": "P-1", "cell": {"a": 6.484, "b": 9.604, "c": 10.413, "alpha": 89.28, "beta": 77.25, "gamma": 78.75}, "sites": [["K", "2i", 0.1306, 0.1249, 0.0414], ["K", "2i", 0.1639, 0.52, 0.1255], ["K", "2i", 0.2508, 0.9988, 0.4071], ["K", "2i", 0.2876, 0.6257, 0.5026], ["B", "2i", 0.0498, 0.1547, 0.7321], ["B", "2i", 0.1685, 0.3, 0.5461], ["B", "2i", 0.3088, 0.9112, 0.7296], ["B", "2i", 0.3134, 0.3137, 0.7492], ["B", "2i", 0.3668, 0.8075, 0.1562], ["B", "2i", 0.3747, 0.5566, 0.8119], ["B", "2i", 0.3839, 0.2978, 0.3157], ["B", "2i", 0.4431, 0.7772, 0.9055], ["O", "2i", 0.0119, 0.23, 0.6102], ["O", "2i", 0.1519, 0.8687, 0.181], ["O", "2i", 0.1553, 0.2313, 0.8057], ["O", "2i", 0.1762, 0.0121, 0.6775], ["O", "2i", 0.1803, 0.3206, 0.4147], ["O", "2i", 0.2669, 0.4467, 0.8306], ["O", "2i", 0.2982, 0.9015, 0.8621], ["O", "2i", 0.3034, 0.3501, 0.6101], ["O", "2i", 0.329, 0.6545, 0.9134], ["O", "2i", 0.351, 0.2554, 0.1907], ["O", "2i", 0.4554, 0.8167, 0.639], ["O", "2i", 0.4593, 0.7619, 0.2593], ["O", "2i", 0.4749, 0.431, 0.3019], ["O", "2i", 0.4884, 0.8023, 0.0314]]}}, "values": {"volume_Å3_per_atom": 11.72, "density_g_per_cm3": 2.54, "formation_energy_eV_per_atom": -2.592, "band_gap_eV": 5.59, "least_direct_gap_eV": 5.64, "magnetic_order": "none"}, "measured": ["Measured at an unlisted temperature: a = 6.484 Å, b = 9.604 Å, c = 10.413 Å, α = 89.28°, β = 77.25° and γ = 78.75° (Krogh-Moe, Acta Crystallographica B 28, 3089, 1972; COD 2107366). The relaxed volume is 1.7% smaller. In the measured cell, the relaxed fractional coordinates put every atom within 0.09 Å of its measured place."], "notes_on_the_results": {"notes": ["Relaxed K₂B₄O₇: space group P-1, 52 atoms in the primitive cell, 11.72 Å³ per atom, 2.54 g/cm³", "Neighbours: K1 has 8 O (6 at 2.62 to 2.81 and 2 at 3.17 to 3.23 Å) [2 more O at 3.50 to 3.51 Å]. K2 has 10 O at 2.66 to 3.52 Å [2 more O at 3.57 to 3.62 Å]. K3 has 10 O at 2.71 to 3.40 Å and 1 K at 3.34 Å [1 more O at 3.65 Å]. K4 has 8 O at 2.63 to 2.91 Å [1 more O at 3.31 Å]. B1, B4, B7 and B8 have 4 O at 1.43 to 1.50 Å. B2, B3, B5 and B6 have 3 O at 1.36 to 1.38 Å. O1 and O9 have 2 B at 1.37 to 1.50 Å (117 to 121° apart) and 3 K (1 at 2.63 to 2.66 and 2 at 2.96 to 3.32 Å). O2 and O11 have 2 B at 1.37 to 1.50 Å (120 to 137° apart) and 3 K (2 at 2.78 to 2.87 and 1 at 3.23 to 3.40 Å). O3, O4, O5, O7, O8 and O12 have 2 B at 1.36 to 1.50 Å (117 to 130° apart) and 2 K at 2.62 to 3.03 Å. O6 has 2 B at 1.36 and 1.49 Å (127° apart) and 2 K at 2.69 and 3.02 Å. O10 has 2 B at 1.44 and 1.46 Å (110° apart) and 3 K (1 at 2.73, 1 at 2.76 and 1 at 3.29 Å). O13 has 2 B at 1.38 and 1.50 Å (117° apart) and 3 K (1 at 2.71, 1 at 2.81 and 1 at 2.96 Å). O14 has 2 B at 1.36 and 1.44 Å (131° apart) and 1 K at 2.64 Å. The shortest K–B distance is 3.04 Å and K–K 3.25 Å.", "Formation energy: −2.592 eV per atom, from bcc K (space group Im-3m), α-rhombohedral B (space group R-3m) and O₂ molecules.", "Magnetism: no moments survive from a start with parallel spins.", "Band gap (r²SCAN+D3): 5.59 eV, indirect, from a point near k = (0.46, 0.38, 0.25) to Γ. The least direct gap is 5.64 eV, at Γ. Here k is in the reciprocal axes of the conventional cell."]}, "run_times": {"this_calculation": ["The learned potential PET-MAD, first guess at the structure, which DFT may not use (52 atoms): 28 s on 4 vCPUs (Intel Xeon).", "r²SCAN+D3 single point, 2 runs (52 atoms): 43 s (72 k-points) and 56 s (18 k-points, spin-polarised) on 16 vCPUs.", "r²SCAN+D3 relaxation (52 atoms, 18 k-points, 6 steps): 27 s on 16 vCPUs (Intel Xeon).", "r²SCAN+D3 single point with band energies, 2 runs (52 atoms, 18 k-points): 20 s (bands at 22 k-points) and 23 s (bands at 74 k-points) on 16 vCPUs.", "s-dftd3, D3 dispersion energies at several volumes (52 atoms): 2 s on 4 vCPUs (AMD EPYC).", "Together these used 47 vCPU-minutes."]}}